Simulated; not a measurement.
{"formula": "Mg2HgZnSe4", "space_group": "I-42m", "property": "point defect", "of": {"defect": "N on Se's site"}, "method": {"name": "r²SCAN+rVV10 supercell at one k-point, searched from several starting structures in PBEsol, corrected for its size, and set against HSE06's band edges", "program": "VASP 6.6.1, with our DFT code for the band edges and the permittivity, and pydefect 0.10.1 for the correction", "known_error": "Twenty-four acceptors' levels were 0.26 eV from measured ones on average, and mostly too deep; formation energies were 0.5 eV off for Schottky and Frenkel pairs, nearly all in halides, and a like calculation of neutral oxygen vacancies was 0.8 eV off."}, "notes": ["Charges from +3 to −1 were calculated, in a supercell of 48 atoms whose images lie 11.1 Å apart. There, at one mean-value k-point, away from Γ, VASP relaxed 15 defect structures with PBEsol, and then, with r²SCAN+rVV10, the best at each charge that the defect held. A relaxation stops, often at its first step in the second functional, once it is predicted to gain under 4 meV more in the first or 8 meV in the second, and that gain is counted. One that runs out of steps may have up to 50 meV left. The size correction (after Kumagai and Oba) uses a static permittivity of 9.8 to 10.1 by axis.", "N₂ is taken as no richer than at 1000 K and 1 bar, and all else is at 0 K.", "Only the nearest neighbours are listed, so longer bonds may be left out.", "The remaining notes are on the crystal's structure and ground state.", "The gap in r²SCAN+rVV10 is typically 20 to 30% too narrow, by our tests.", "With spin–orbit coupling a gap in r²SCAN+rVV10 is usually too narrow, so it needn't be nearer the real one than the gap without."], "caution": "Some of these results are doubtful; see the notes after them.", "structure": {"cell": {"a": 5.936, "c": 11.681}, "sites": [["Mg", "4d", 0, 0.5, 0.25], ["Hg", "2a", 0, 0, 0], ["Zn", "2b", 0, 0, 0.5], ["Se", "8i", 0.2338, 0.2338, 0.3747]], "relaxed_in": "r²SCAN+rVV10", "starting_structure": "a calculated one from the Alexandria database"}, "values": {"host_band_gap_eV": 2.13, "stable_charges": [1, -1], "transition_levels": [{"charges": "+1/-1", "above_valence_band_eV": 0.48, "below_conduction_band_eV": 1.65}], "formation_energy_with_fermi_level_at_valence_band_top_eV": {"+2": 3.39, "+1": 3.29, "-1": 4.26}, "formation_energy_with_fermi_level_in_mid_gap_eV": 3.19, "growth_for_these_energies": {"favours_the_defect": "most", "chemical_potentials_from_elements_at_0_K_eV": {"N": -1.03, "Se": -0.51}, "in_equilibrium_with": ["the phases into which the crystal would decompose, in its place", "elemental Hg", "N₂ gas at 1000 K and 1 bar", "solid HgSe from the Materials Project"]}}, "ground_state": {"method": "r²SCAN+rVV10", "program": "our DFT code", "energy_above_hull_meV_per_atom": 29, "magnetic_order": "none"}, "notes_on_the_results": {"notes": ["Aligned by the mean electrostatic potential, HSE06's valence-band top lies 0.31 eV below r²SCAN+rVV10's, and its conduction-band bottom 0.21 eV above r²SCAN+rVV10's, whose gap is 1.61 eV with the supercell's settings. These values leave out spin–orbit coupling, which narrows the ground state's gap by 0.11 eV. Unless it is said below, a deep level stays put while those edges move, so its depth changes by that edge's shift.", "The level (+1/−1) takes more than one electron at once (negative U), and there the charge 0 lies 0.10 eV higher with its hole self-trapped (and its self-interaction taken out).", "At a charge of −1, it has 1 Zn at 1.95 Å, 2 Mg at 2.03 Å and 1 Hg at 2.22 Å, where Se had 1 Zn at 2.45 Å, 2 Mg at 2.56 Å and 1 Hg at 2.67 Å. At a charge of +1, it has 1 Zn at 1.99 Å, 1 Se at 2.01 Å and 2 Mg at 2.08 Å, where Se had 1 Zn at 2.45 Å, 2 Mg at 2.56 Å and 1 Hg at 2.67 Å (of which 1 Hg is now 4.38 Å away), and lies 1.1 Å off the site, and one Se atom has moved 1.0 Å towards the defect's site.", "These energies put the crystal 29 meV per atom above its competing phases of other formulas, which is within the functional's error, so it is taken as level with them, which narrows the chemical potentials' range or fixes them.", "The following capture's numbers are only for information, and aren't settled, since one of its two states is never stable. At a charge of 0 the defect can capture an electron from the conduction-band bottom, which frees 1.75 eV. The atoms then move, by 6.7 amu^½ Å in mass-weighted distance, and give 0.53 eV to phonons, so the emission peaks at 1.22 eV. Of that relaxation, 0.14 eV is the correction for the cell's size, mostly for the ions' polarisation beyond it. The motion and its forces are only those within the cell. By the forces that set off that motion, the phonons' mean energy is 19 meV, and so the Huang–Rhys factor is 28. That makes the band 0.24 eV wide at half its height in the cold, and 0.40 eV at 300 K. The two states' parabolas cross 0.71 eV up, which is the classical barrier to capture without light. Any error in HSE06's gap passes into these energies. This capture is at the level (0/−1), 0.38 eV above the valence-band top and 1.75 eV below the conduction-band bottom. That isn't among the levels above, since the state at a charge of 0 misses being stable by 0.10 eV where it comes nearest. In that state the hole traps itself. It is shared by two Se, which close from 3.76 to 3.61 Å and hold 40% and 22% of its orbital.", "With the Fermi level at the valence-band top, the formation energy is 3.88 eV at a charge of 0. By these runs that charge is never stable."]}, "run_times": {"this_property": ["Our DFT code, r²SCAN single point, 2 runs (8 atoms): 8 s (75 k-points) and 9 s (200 k-points) on 4 vCPUs (Intel Xeon 6975P-C).", "Our DFT code, r²SCAN single point with band energies, 3 runs (8 atoms): from 9 s (75 k-points, bands at 3 k-points) to 15 s (75 k-points, bands at 49 k-points) on 4 vCPUs, summing to 33 s.", "Our DFT code, HSE06 single point (8 atoms, 75 k-points): 30 s on 16 vCPUs (AMD EPYC).", "Our DFT code, r²SCAN DFPT Γ-point phonons, permittivity and Born charges with their ground state (8 atoms, 75 k-points, 7×7×7 k-mesh for the density and further k-points of its own for the field's response): 88 s on 4 vCPUs (AMD EPYC 9R45).", "pydefect, finite-size charge corrections, 22 runs: 2 to 4 s each on 4 vCPUs, summing to 58 s.", "Its runs, timed or not, include those on the perfect crystal, and any on an element, but not those behind its hull of competing phases."]}}